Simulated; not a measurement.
{"material": "amorphous AlYO₃ on 4H-SiC", "family": "amorphous insulators on GaN and silicon carbide", "design": {"channel": "4H-SiC", "host": "Y", "guest": "Al", "share": 0.5, "nitrogen": 0}, "what": "one periodic stack of amorphous AlYO₃ and 4H-SiC(0001), with two interfaces", "formula": "Al20Y20C120H24O72Si120", "method": "Quenched from the melt with the learned potential PET-MAD, and partly relaxed in r²SCAN with the channel's inner planes held. The barriers use this stack's line-up, HSE06 edges for the channel, and dielectric-dependent PBE0 edges for the vibrating glass. The channel is two mirrored halves, whose backs are capped with hydrogen and face each other across a gap.", "check_against_measurements": {"summary": "Barriers for holes were compared with 18 photoemission values from three groups, mostly of simple oxides on GaN. A change of insulator within one group's values was 0.63 eV off, against 1.03 eV for predicting no change, but among the metal oxides alone it was hardly better than predicting no change. Barriers for electrons failed the same check (1.6 eV off, no better than no change), and oxynitrides, the interface's own dipole and the other properties are unchecked.", "properties": {"barrier for holes": {"bar": "missed, with an error in a change of 0.63 eV, where 0.5 was allowed and predicting no change gives 1.03", "least_change_taken_as_resolved": "0.65 eV"}}, "failed": {"barrier for electrons": "an error in a change of 1.63 eV, against a bar of 0.50 and 1.60 for predicting no change"}}, "known_limit": "Against 12 measured cases on GaN and SiC, ten of this method's conduction edges were within about 0.8 eV, as often high as low. MgO's was about 3 eV too low, and that of an oxide of Al and Ti 1.5 eV too high. So a change in the barrier for electrons between insulators was no better than predicting none.", "caveats": ["By our own rule, a cell is partly crystallised if its cations' strongest Bragg peak is over half a perfect crystal's. Glassy ones have 0.15 to 0.4 of it, and some lie between.", "The hybrid's gaps of these glasses can miss those of real films by about 2 eV either way. Silica's is 9.9 eV against a measured 8.9 (Afanas'ev and Stesmans, 2000), and MgO's barriers on GaN are 2.3 eV for holes and 0.1 for electrons, against a measured 1.2 and 2.8 (Supardan and colleagues, 2019)."], "against_photoemission": "This very pair wasn't compared. In the check's Al₂O₃ on 4H-SiC, the insulator's conduction edge over the channel's valence edge is 0.82 eV below one group's measured value, and the barrier for holes is 0.71 eV above one group's measured value. In the check's Al₂Hf₂O₇ on 4H-SiC, the insulator's conduction edge over the channel's valence edge is 0.24 eV below one group's measured value, and the barrier for holes is 1.01 eV above one group's measured value. This design may miss by another amount.", "quench_ps": 13.8, "partly_crystallised": false, "strongest_bragg_peak_of_the_cations": 0.275, "barriers_ev": {"electrons": 0.571, "holes": 2.71}, "r2scan_gap_at_one_k_point_ev": 2.828, "largest_force_left_ev_angstrom": 0.097, "structure_from_learned_potential": {"lattice_angstrom": [[9.228, 5.328, 0.0], [-9.228, 5.328, 0.0], [0.0, 0.0, 44.853]], "sites_fractional": [["Si", 0.9996, 0.4979, 0.6123], ["Si", 0.164, 0.8315, 0.6131], ["Si", 0.9986, 0.9977, 0.6108], ["Si", 0.1676, 0.333, 0.6091], ["Si", 0.3332, 0.6683, 0.6106], ["Si", 0.3345, 0.1705, 0.6124], ["Si", 0.4941, 0.4977, 0.6112], ["Si", 0.6683, 0.8421, 0.6107], ["Si", 0.5047, 0.0044, 0.6125], ["Si", 0.6686, 0.3378, 0.6103], ["Si", 0.8345, 0.6639, 0.612], ["Si", 0.8339, 0.1703, 0.6103], ["C", 0.1648, 0.6659, 0.5979], ["C", 0.3341, 0.0011, 0.5995], ["C", 0.1669, 0.1649, 0.5969], ["C", 0.3333, 0.5015, 0.5961], ["C", 0.5006, 0.8368, 0.5972], ["C", 0.5003, 0.3354, 0.597], ["C", 0.6663, 0.6688, 0.5996], ["C", 0.8345, 0.0034, 0.5965], ["C", 0.6673, 0.1699, 0.5967], ["C", 0.836, 0.5014, 0.5968], ["C", 0.9985, 0.8309, 0.5974], ["C", 0.0009, 0.3346, 0.597], ["Si", 0.1658, 0.6664, 0.5554], ["Si", 0.3334, 0.0002, 0.556], ["Si", 0.1668, 0.1659, 0.5549], ["Si", 0.3335, 0.5003, 0.5545], ["Si", 0.5001, 0.8344, 0.555], ["Si", 0.4997, 0.3335, 0.5549], ["Si", 0.6666, 0.667, 0.5556], ["Si", 0.8334, 0.0006, 0.5546], ["Si", 0.6664, 0.167, 0.5548], ["Si", 0.8343, 0.5006, 0.5549], ["Si", 0.9997, 0.8324, 0.5552], ["Si", 0.9999, 0.3338, 0.5548], ["C", 0.1667, 0.5, 0.5409], ["C", 0.3333, 0.8333, 0.5409], ["C", 0.1667, 1.0, 0.5409], ["C", 0.3333, 0.3333, 0.5409], ["C", 0.5, 0.6667, 0.5409], ["C", 0.5, 0.1667, 0.5409], ["C", 0.6667, 0.5, 0.5409], ["C", 0.8333, 0.8333, 0.5409], ["C", 0.6667, 1.0, 0.5409], ["C", 0.8333, 0.3333, 0.5409], ["C", 0.0, 0.6667, 0.5409], ["C", 0.0, 0.1667, 0.5409], ["Si", 0.1667, 0.5, 0.4987], ["Si", 0.3333, 0.8333, 0.4987], ["Si", 0.1667, 1.0, 0.4987], ["Si", 0.3333, 0.3333, 0.4987], ["Si", 0.5, 0.6667, 0.4987], ["Si", 0.5, 0.1667, 0.4987], ["Si", 0.6667, 0.5, 0.4987], ["Si", 0.8333, 0.8333, 0.4987], ["Si", 0.6667, 1.0, 0.4987], ["Si", 0.8333, 0.3333, 0.4987], ["Si", 0.0, 0.6667, 0.4987], ["Si", 0.0, 0.1667, 0.4987], ["C", 0.1667, 0.6667, 0.4846], ["C", 0.3333, 0.0, 0.4846], ["C", 0.1667, 0.1667, 0.4846], ["C", 0.3333, 0.5, 0.4846], ["C", 0.5, 0.8333, 0.4846], ["C", 0.5, 0.3333, 0.4846], ["C", 0.6667, 0.6667, 0.4846], ["C", 0.8333, 0.0, 0.4846], ["C", 0.6667, 0.1667, 0.4846], ["C", 0.8333, 0.5, 0.4846], ["C", 0.0, 0.8333, 0.4846], ["C", 0.0, 0.3333, 0.4846], ["Si", 0.1667, 0.6667, 0.4426], ["Si", 0.3333, 0.0, 0.4426], ["Si", 0.1667, 0.1667, 0.4426], ["Si", 0.3333, 0.5, 0.4426], ["Si", 0.5, 0.8333, 0.4426], ["Si", 0.5, 0.3333, 0.4426], ["Si", 0.6667, 0.6667, 0.4426], ["Si", 0.8333, 0.0, 0.4426], ["Si", 0.6667, 0.1667, 0.4426], ["Si", 0.8333, 0.5, 0.4426], ["Si", 0.0, 0.8333, 0.4426], ["Si", 0.0, 0.3333, 0.4426], ["C", 1.0, 0.5, 0.4287], ["C", 0.1667, 0.8333, 0.4287], ["C", 0.0, 0.0, 0.4287], ["C", 0.1667, 0.3333, 0.4287], ["C", 0.3333, 0.6667, 0.4287], ["C", 0.3333, 0.1667, 0.4287], ["C", 0.5, 0.5, 0.4287], ["C", 0.6667, 0.8333, 0.4287], ["C", 0.5, 1.0, 0.4287], ["C", 0.6667, 0.3333, 0.4287], ["C", 0.8333, 0.6667, 0.4287], ["C", 0.8333, 0.1667, 0.4287], ["Si", 1.0, 0.5, 0.3864], ["Si", 0.1667, 0.8333, 0.3864], ["Si", 0.0, 0.0, 0.3864], ["Si", 0.1667, 0.3333, 0.3864], ["Si", 0.3333, 0.6667, 0.3864], ["Si", 0.3333, 0.1667, 0.3864], ["Si", 0.5, 0.5, 0.3864], ["Si", 0.6667, 0.8333, 0.3864], ["Si", 0.5, 1.0, 0.3864], ["Si", 0.6667, 0.3333, 0.3864], ["Si", 0.8333, 0.6667, 0.3864], ["Si", 0.8333, 0.1667, 0.3864], ["C", 0.1667, 0.6667, 0.3724], ["C", 0.3333, 0.0, 0.3724], ["C", 0.1667, 0.1667, 0.3724], ["C", 0.3333, 0.5, 0.3724], ["C", 0.5, 0.8333, 0.3724], ["C", 0.5, 0.3333, 0.3724], ["C", 0.6667, 0.6667, 0.3724], ["C", 0.8333, 0.0, 0.3724], ["C", 0.6667, 0.1667, 0.3724], ["C", 0.8333, 0.5, 0.3724], ["C", 0.0, 0.8333, 0.3724], ["C", 0.0, 0.3333, 0.3724], ["H", 0.1667, 0.6667, 0.3485], ["H", 0.3333, 0.0, 0.3485], ["H", 0.1667, 0.1667, 0.3485], ["H", 0.3333, 0.5, 0.3485], ["H", 0.5, 0.8333, 0.3485], ["H", 0.5, 0.3333, 0.3485], ["H", 0.6667, 0.6667, 0.3485], ["H", 0.8333, 0.0, 0.3485], ["H", 0.6667, 0.1667, 0.3485], ["H", 0.8333, 0.5, 0.3485], ["H", 0.0, 0.8333, 0.3485], ["H", 0.0, 0.3333, 0.3485], ["Si", 0.9963, 0.4972, 0.9996], ["Si", 0.1684, 0.8341, 0.9999], ["Si", 0.9986, 0.9996, 0.0023], ["Si", 0.1656, 0.3327, 0.9997], ["Si", 0.3368, 0.6678, 0.9996], ["Si", 0.3286, 0.1624, 0.9989], ["Si", 0.5006, 0.5013, 0.0005], ["Si", 0.6636, 0.8317, 0.0008], ["Si", 0.5008, 0.005, 0.9978], ["Si", 0.6661, 0.344, 0.9998], ["Si", 0.8355, 0.6711, 0.0004], ["Si", 0.8334, 0.1671, 0.0008], ["C", 0.1671, 0.6653, 0.0125], ["C", 0.3346, 0.0005, 0.014], ["C", 0.1652, 0.1666, 0.0142], ["C", 0.3333, 0.5003, 0.0139], ["C", 0.5001, 0.8366, 0.0134], ["C", 0.4954, 0.332, 0.0133], ["C", 0.6665, 0.668, 0.0147], ["C", 0.8307, 0.9986, 0.0142], ["C", 0.6677, 0.1728, 0.0125], ["C", 0.8344, 0.5038, 0.0145], ["C", 0.002, 0.8352, 0.0146], ["C", 0.9992, 0.3325, 0.0142], ["Si", 0.1669, 0.6664, 0.0556], ["Si", 0.3339, 0.0002, 0.0558], ["Si", 0.1668, 0.1668, 0.0562], ["Si", 0.3333, 0.5, 0.056], ["Si", 0.4997, 0.8339, 0.0559], ["Si", 0.4989, 0.3327, 0.0558], ["Si", 0.6665, 0.6669, 0.0564], ["Si", 0.8327, 0.9996, 0.0566], ["Si", 0.6666, 0.1681, 0.0555], ["Si", 0.8336, 0.5005, 0.0562], ["Si", 0.0006, 0.8336, 0.0565], ["Si", 0.9998, 0.3333, 0.0562], ["C", 0.1667, 0.5, 0.07], ["C", 0.3333, 0.8333, 0.07], ["C", 0.1667, 1.0, 0.07], ["C", 0.3333, 0.3333, 0.07], ["C", 0.5, 0.6667, 0.07], ["C", 0.5, 0.1667, 0.07], ["C", 0.6667, 0.5, 0.07], ["C", 0.8333, 0.8333, 0.07], ["C", 0.6667, 1.0, 0.07], ["C", 0.8333, 0.3333, 0.07], ["C", 0.0, 0.6667, 0.07], ["C", 0.0, 0.1667, 0.07], ["Si", 0.1667, 0.5, 0.1123], ["Si", 0.3333, 0.8333, 0.1123], ["Si", 0.1667, 1.0, 0.1123], ["Si", 0.3333, 0.3333, 0.1123], ["Si", 0.5, 0.6667, 0.1123], ["Si", 0.5, 0.1667, 0.1123], ["Si", 0.6667, 0.5, 0.1123], ["Si", 0.8333, 0.8333, 0.1123], ["Si", 0.6667, 1.0, 0.1123], ["Si", 0.8333, 0.3333, 0.1123], ["Si", 0.0, 0.6667, 0.1123], ["Si", 0.0, 0.1667, 0.1123], ["C", 0.1667, 0.6667, 0.1263], ["C", 0.3333, 0.0, 0.1263], ["C", 0.1667, 0.1667, 0.1263], ["C", 0.3333, 0.5, 0.1263], ["C", 0.5, 0.8333, 0.1263], ["C", 0.5, 0.3333, 0.1263], ["C", 0.6667, 0.6667, 0.1263], ["C", 0.8333, 0.0, 0.1263], ["C", 0.6667, 0.1667, 0.1263], ["C", 0.8333, 0.5, 0.1263], ["C", 0.0, 0.8333, 0.1263], ["C", 0.0, 0.3333, 0.1263], ["Si", 0.1667, 0.6667, 0.1684], ["Si", 0.3333, 0.0, 0.1684], ["Si", 0.1667, 0.1667, 0.1684], ["Si", 0.3333, 0.5, 0.1684], ["Si", 0.5, 0.8333, 0.1684], ["Si", 0.5, 0.3333, 0.1684], ["Si", 0.6667, 0.6667, 0.1684], ["Si", 0.8333, 0.0, 0.1684], ["Si", 0.6667, 0.1667, 0.1684], ["Si", 0.8333, 0.5, 0.1684], ["Si", 0.0, 0.8333, 0.1684], ["Si", 0.0, 0.3333, 0.1684], ["C", 1.0, 0.5, 0.1823], ["C", 0.1667, 0.8333, 0.1823], ["C", 0.0, 0.0, 0.1823], ["C", 0.1667, 0.3333, 0.1823], ["C", 0.3333, 0.6667, 0.1823], ["C", 0.3333, 0.1667, 0.1823], ["C", 0.5, 0.5, 0.1823], ["C", 0.6667, 0.8333, 0.1823], ["C", 0.5, 1.0, 0.1823], ["C", 0.6667, 0.3333, 0.1823], ["C", 0.8333, 0.6667, 0.1823], ["C", 0.8333, 0.1667, 0.1823], ["Si", 1.0, 0.5, 0.2245], ["Si", 0.1667, 0.8333, 0.2245], ["Si", 0.0, 0.0, 0.2245], ["Si", 0.1667, 0.3333, 0.2245], ["Si", 0.3333, 0.6667, 0.2245], ["Si", 0.3333, 0.1667, 0.2245], ["Si", 0.5, 0.5, 0.2245], ["Si", 0.6667, 0.8333, 0.2245], ["Si", 0.5, 1.0, 0.2245], ["Si", 0.6667, 0.3333, 0.2245], ["Si", 0.8333, 0.6667, 0.2245], ["Si", 0.8333, 0.1667, 0.2245], ["C", 0.1667, 0.6667, 0.2386], ["C", 0.3333, 0.0, 0.2386], ["C", 0.1667, 0.1667, 0.2386], ["C", 0.3333, 0.5, 0.2386], ["C", 0.5, 0.8333, 0.2386], ["C", 0.5, 0.3333, 0.2386], ["C", 0.6667, 0.6667, 0.2386], ["C", 0.8333, 0.0, 0.2386], ["C", 0.6667, 0.1667, 0.2386], ["C", 0.8333, 0.5, 0.2386], ["C", 0.0, 0.8333, 0.2386], ["C", 0.0, 0.3333, 0.2386], ["H", 0.1667, 0.6667, 0.2625], ["H", 0.3333, 0.0, 0.2625], ["H", 0.1667, 0.1667, 0.2625], ["H", 0.3333, 0.5, 0.2625], ["H", 0.5, 0.8333, 0.2625], ["H", 0.5, 0.3333, 0.2625], ["H", 0.6667, 0.6667, 0.2625], ["H", 0.8333, 0.0, 0.2625], ["H", 0.6667, 0.1667, 0.2625], ["H", 0.8333, 0.5, 0.2625], ["H", 0.0, 0.8333, 0.2625], ["H", 0.0, 0.3333, 0.2625], ["O", 0.3365, 0.6725, 0.6462], ["Y", 0.9142, 0.5095, 0.8723], ["O", 0.8317, 0.1709, 0.6471], ["Y", 0.6525, 0.6723, 0.6723], ["O", 0.5178, 0.7287, 0.7714], ["Al", 0.1266, 0.807, 0.6869], ["O", 0.8482, 0.0158, 0.9099], ["O", 0.0045, 0.3449, 0.7317], ["O", 0.9869, 0.4791, 0.9634], ["O", 0.9243, 0.6624, 0.7608], ["O", 0.0503, 0.0609, 0.8488], ["O", 0.0472, 0.1393, 0.7532], ["Y", 0.6233, 0.5045, 0.8296], ["O", 0.1668, 0.9697, 0.9114], ["O", 0.1507, 0.8213, 0.6488], ["O", 0.3736, 0.0755, 0.869], ["Y", 0.6739, 0.8889, 0.8778], ["Y", 0.0189, 0.31, 0.6805], ["O", 0.9661, 0.363, 0.9033], ["O", 0.8603, 0.056, 0.6933], ["O", 0.1648, 0.8447, 0.9637], ["Y", 0.6689, 0.3468, 0.7454], ["O", 0.2746, 0.1051, 0.7844], ["O", 0.7767, 0.0032, 0.7918], ["O", 0.748, 0.2293, 0.7695], ["Y", 0.1525, 0.9335, 0.8642], ["O", 0.0965, 0.8614, 0.8095], ["O", 0.0948, 0.3012, 0.7993], ["Al", 0.5336, 0.2421, 0.8736], ["O", 0.3008, 0.1385, 0.963], ["O", 0.777, 0.0884, 0.853], ["O", 0.9965, 0.8746, 0.7048], ["O", 0.679, 0.3531, 0.6467], ["Y", 0.2537, 0.1386, 0.7292], ["Y", 0.4556, 0.5403, 0.7314], ["Al", 0.8425, 0.4955, 0.6706], ["O", 0.5067, 0.014, 0.9618], ["O", 0.5198, 0.5209, 0.9639], ["O", 0.8225, 0.6399, 0.6494], ["Y", 0.3121, 0.6669, 0.8663], ["O", 0.5922, 0.1917, 0.906], ["Al", 0.3312, 0.6453, 0.6833], ["Y", 0.1559, 0.4822, 0.9349], ["O", 0.6655, 0.8346, 0.9625], ["O", 0.6385, 0.6497, 0.9175], ["O", 0.9821, 0.4784, 0.6496], ["O", 0.4776, 0.4914, 0.6484], ["Y", 0.0153, 0.0548, 0.8003], ["O", 0.6658, 0.3087, 0.8448], ["Al", 0.1434, 0.9859, 0.9483], ["Y", 0.9855, 0.1943, 0.8746], ["Y", 0.8236, 0.099, 0.7419], ["O", 0.8101, 0.8591, 0.7487], ["O", 0.8321, 0.1471, 0.9638], ["Y", 0.6691, 0.1333, 0.8141], ["O", 0.3129, 0.3444, 0.7573], ["O", 0.5727, 0.3981, 0.7845], ["O", 0.8694, 0.585, 0.8298], ["Al", 0.1343, 0.3361, 0.7592], ["O", 0.7516, 0.3632, 0.6997], ["O", 0.2942, 0.6138, 0.8178], ["O", 0.1745, 0.3329, 0.6453], ["O", 0.6705, 0.3783, 0.9637], ["Al", 0.7036, 0.8204, 0.7807], ["O", 0.3711, 0.3836, 0.8201], ["O", 0.4315, 0.3368, 0.7016], ["O", 0.2776, 0.9745, 0.7014], ["O", 0.269, 0.4652, 0.6944], ["O", 0.9874, 0.9826, 0.6463], ["Al", 0.5046, 0.6574, 0.9432], ["O", 0.4723, 0.1496, 0.7366], ["Al", 0.3837, 0.2968, 0.7882], ["O", 0.6902, 0.608, 0.7175], ["O", 0.5341, 0.0208, 0.6491], ["Al", 0.7096, 0.5489, 0.9403], ["Al", 0.23, 0.423, 0.8238], ["O", 0.2725, 0.8024, 0.7679], ["Y", 0.778, 0.297, 0.9341], ["O", 0.3548, 0.664, 0.9626], ["Al", 0.5073, 0.5452, 0.8897], ["Al", 0.6958, 0.0204, 0.6694], ["Y", 0.0693, 0.5827, 0.7375], ["Al", 0.8629, 0.7436, 0.731], ["O", 0.7756, 0.7416, 0.8048], ["O", 0.4416, 0.979, 0.8106], ["O", 0.1668, 0.4166, 0.8602], ["Y", 0.4023, 0.9912, 0.9184], ["O", 0.5168, 0.3998, 0.8764], ["O", 0.1632, 0.334, 0.9636], ["O", 0.9712, 0.6302, 0.6985], ["O", 0.2373, 0.5385, 0.7582], ["O", 0.1473, 0.184, 0.6915], ["Y", 0.421, 0.922, 0.7258], ["Al", 0.9962, 0.015, 0.6835], ["Al", 0.924, 0.7074, 0.8002], ["O", 0.347, 0.1962, 0.6488], ["O", 0.132, 0.7032, 0.8742], ["Al", 0.3417, 0.687, 0.7823], ["O", 0.473, 0.857, 0.8935], ["O", 0.7951, 0.502, 0.9115], ["Y", 0.525, 0.1958, 0.6803], ["O", 0.2387, 0.7183, 0.7036], ["O", 0.5025, 0.7234, 0.7007], ["O", 0.6246, 0.0483, 0.7037], ["O", 0.5488, 0.6621, 0.8588], ["Al", 0.3127, 0.331, 0.6709], ["O", 0.9891, 0.9934, 0.9641], ["Al", 0.2803, 0.9423, 0.7938], ["O", 0.6747, 0.8619, 0.6481], ["O", 0.3722, 0.5631, 0.9104], ["O", 0.8336, 0.6787, 0.9646], ["Al", 0.8312, 0.992, 0.948]]}, "structure_after_r2scan": {"lattice_angstrom": [[9.228, 5.328, 0.0], [-9.228, 5.328, 0.0], [0.0, 0.0, 44.853]], "sites_fractional": [["Si", 0.999, 0.4975, 0.6125], ["Si", 0.1632, 0.8301, 0.613], ["Si", 0.9981, 0.9966, 0.6104], ["Si", 0.1665, 0.332, 0.6091], ["Si", 0.3329, 0.6673, 0.6105], ["Si", 0.3335, 0.1691, 0.612], ["Si", 0.4927, 0.496, 0.611], ["Si", 0.6674, 0.8408, 0.6104], ["Si", 0.5041, 0.0033, 0.6122], ["Si", 0.668, 0.3369, 0.6106], ["Si", 0.8341, 0.6631, 0.612], ["Si", 0.8335, 0.169, 0.6102], ["C", 0.1646, 0.665, 0.5979], ["C", 0.3333, 0.9998, 0.5995], ["C", 0.166, 0.1643, 0.5968], ["C", 0.3321, 0.5004, 0.5961], ["C", 0.4998, 0.8355, 0.597], ["C", 0.4999, 0.3342, 0.5969], ["C", 0.6655, 0.6676, 0.5996], ["C", 0.834, 0.0024, 0.5964], ["C", 0.6671, 0.1693, 0.5968], ["C", 0.8354, 0.5006, 0.597], ["C", 0.9981, 0.8301, 0.5973], ["C", 0.0001, 0.334, 0.5971], ["Si", 0.1656, 0.666, 0.5555], ["Si", 0.3333, 0.9999, 0.556], ["Si", 0.1667, 0.1658, 0.5549], ["Si", 0.3332, 0.5, 0.5545], ["Si", 0.4999, 0.8341, 0.555], ["Si", 0.4997, 0.3332, 0.555], ["Si", 0.6665, 0.6668, 0.5556], ["Si", 0.8334, 0.0005, 0.5546], ["Si", 0.6665, 0.167, 0.5549], ["Si", 0.8344, 0.5005, 0.555], ["Si", 0.9996, 0.8321, 0.5552], ["Si", 0.9998, 0.3337, 0.5549], ["C", 0.1667, 0.5, 0.5409], ["C", 0.3333, 0.8333, 0.5409], ["C", 0.1667, 1.0, 0.5409], ["C", 0.3333, 0.3333, 0.5409], ["C", 0.5, 0.6667, 0.5409], ["C", 0.5, 0.1667, 0.5409], ["C", 0.6667, 0.5, 0.5409], ["C", 0.8333, 0.8333, 0.5409], ["C", 0.6667, 1.0, 0.5409], ["C", 0.8333, 0.3333, 0.5409], ["C", 0.0, 0.6667, 0.5409], ["C", 0.0, 0.1667, 0.5409], ["Si", 0.1667, 0.5, 0.4987], ["Si", 0.3333, 0.8333, 0.4987], ["Si", 0.1667, 1.0, 0.4987], ["Si", 0.3333, 0.3333, 0.4987], ["Si", 0.5, 0.6667, 0.4987], ["Si", 0.5, 0.1667, 0.4987], ["Si", 0.6667, 0.5, 0.4987], ["Si", 0.8333, 0.8333, 0.4987], ["Si", 0.6667, 1.0, 0.4987], ["Si", 0.8333, 0.3333, 0.4987], ["Si", 0.0, 0.6667, 0.4987], ["Si", 0.0, 0.1667, 0.4987], ["C", 0.1667, 0.6667, 0.4846], ["C", 0.3333, 0.0, 0.4846], ["C", 0.1667, 0.1667, 0.4846], ["C", 0.3333, 0.5, 0.4846], ["C", 0.5, 0.8333, 0.4846], ["C", 0.5, 0.3333, 0.4846], ["C", 0.6667, 0.6667, 0.4846], ["C", 0.8333, 0.0, 0.4846], ["C", 0.6667, 0.1667, 0.4846], ["C", 0.8333, 0.5, 0.4846], ["C", 0.0, 0.8333, 0.4846], ["C", 0.0, 0.3333, 0.4846], ["Si", 0.1667, 0.6667, 0.4426], ["Si", 0.3333, 0.0, 0.4426], ["Si", 0.1667, 0.1667, 0.4426], ["Si", 0.3333, 0.5, 0.4426], ["Si", 0.5, 0.8333, 0.4426], ["Si", 0.5, 0.3333, 0.4426], ["Si", 0.6667, 0.6667, 0.4426], ["Si", 0.8333, 0.0, 0.4426], ["Si", 0.6667, 0.1667, 0.4426], ["Si", 0.8333, 0.5, 0.4426], ["Si", 0.0, 0.8333, 0.4426], ["Si", 0.0, 0.3333, 0.4426], ["C", 1.0, 0.5, 0.4287], ["C", 0.1667, 0.8333, 0.4287], ["C", 0.0, 0.0, 0.4287], ["C", 0.1667, 0.3333, 0.4287], ["C", 0.3333, 0.6667, 0.4287], ["C", 0.3333, 0.1667, 0.4287], ["C", 0.5, 0.5, 0.4287], ["C", 0.6667, 0.8333, 0.4287], ["C", 0.5, 1.0, 0.4287], ["C", 0.6667, 0.3333, 0.4287], ["C", 0.8333, 0.6667, 0.4287], ["C", 0.8333, 0.1667, 0.4287], ["Si", 1.0, 0.5, 0.3864], ["Si", 0.1667, 0.8333, 0.3864], ["Si", 0.0, 0.0, 0.3864], ["Si", 0.1667, 0.3333, 0.3864], ["Si", 0.3333, 0.6667, 0.3864], ["Si", 0.3333, 0.1667, 0.3864], ["Si", 0.5, 0.5, 0.3864], ["Si", 0.6667, 0.8333, 0.3864], ["Si", 0.5, 1.0, 0.3864], ["Si", 0.6667, 0.3333, 0.3864], ["Si", 0.8333, 0.6667, 0.3864], ["Si", 0.8333, 0.1667, 0.3864], ["C", 0.1667, 0.6667, 0.3724], ["C", 0.3333, 0.0, 0.3724], ["C", 0.1667, 0.1667, 0.3724], ["C", 0.3333, 0.5, 0.3724], ["C", 0.5, 0.8333, 0.3724], ["C", 0.5, 0.3333, 0.3724], ["C", 0.6667, 0.6667, 0.3724], ["C", 0.8333, 0.0, 0.3724], ["C", 0.6667, 0.1667, 0.3724], ["C", 0.8333, 0.5, 0.3724], ["C", 0.0, 0.8333, 0.3724], ["C", 0.0, 0.3333, 0.3724], ["H", 0.1667, 0.6667, 0.3485], ["H", 0.3333, 0.0, 0.3485], ["H", 0.1667, 0.1667, 0.3485], ["H", 0.3333, 0.5, 0.3485], ["H", 0.5, 0.8333, 0.3485], ["H", 0.5, 0.3333, 0.3485], ["H", 0.6667, 0.6667, 0.3485], ["H", 0.8333, 0.0, 0.3485], ["H", 0.6667, 0.1667, 0.3485], ["H", 0.8333, 0.5, 0.3485], ["H", 0.0, 0.8333, 0.3485], ["H", 0.0, 0.3333, 0.3485], ["Si", 0.9961, 0.4952, 0.9993], ["Si", 0.1689, 0.8327, 0.9997], ["Si", 0.9997, 0.9982, 0.0022], ["Si", 0.1658, 0.3309, 0.9997], ["Si", 0.3368, 0.6658, 0.9992], ["Si", 0.3287, 0.1612, 0.9989], ["Si", 0.5009, 0.4993, 0.0004], ["Si", 0.6633, 0.8292, 0.0006], ["Si", 0.501, 0.003, 0.9976], ["Si", 0.666, 0.3414, 0.9997], ["Si", 0.8355, 0.669, 0.0002], ["Si", 0.8338, 0.1647, 0.0005], ["C", 0.1672, 0.6638, 0.0122], ["C", 0.3351, 0.9992, 0.0138], ["C", 0.1655, 0.1654, 0.0142], ["C", 0.3337, 0.4989, 0.0137], ["C", 0.5001, 0.8347, 0.0131], ["C", 0.4957, 0.3304, 0.0133], ["C", 0.6668, 0.6663, 0.0145], ["C", 0.831, 0.9965, 0.014], ["C", 0.6681, 0.1708, 0.0123], ["C", 0.8344, 0.502, 0.0143], ["C", 0.0021, 0.8334, 0.0144], ["C", 0.9992, 0.3308, 0.0141], ["Si", 0.1669, 0.6661, 0.0554], ["Si", 0.334, 0.9999, 0.0557], ["Si", 0.1668, 0.1665, 0.0562], ["Si", 0.3333, 0.4997, 0.0559], ["Si", 0.4995, 0.8335, 0.0557], ["Si", 0.4987, 0.3323, 0.0558], ["Si", 0.6665, 0.6666, 0.0563], ["Si", 0.8327, 0.9991, 0.0565], ["Si", 0.6668, 0.1679, 0.0554], ["Si", 0.8337, 0.5002, 0.0561], ["Si", 0.0006, 0.8332, 0.0563], ["Si", 0.9997, 0.3329, 0.056], ["C", 0.1667, 0.5, 0.07], ["C", 0.3333, 0.8333, 0.07], ["C", 0.1667, 1.0, 0.07], ["C", 0.3333, 0.3333, 0.07], ["C", 0.5, 0.6667, 0.07], ["C", 0.5, 0.1667, 0.07], ["C", 0.6667, 0.5, 0.07], ["C", 0.8333, 0.8333, 0.07], ["C", 0.6667, 1.0, 0.07], ["C", 0.8333, 0.3333, 0.07], ["C", 0.0, 0.6667, 0.07], ["C", 0.0, 0.1667, 0.07], ["Si", 0.1667, 0.5, 0.1123], ["Si", 0.3333, 0.8333, 0.1123], ["Si", 0.1667, 1.0, 0.1123], ["Si", 0.3333, 0.3333, 0.1123], ["Si", 0.5, 0.6667, 0.1123], ["Si", 0.5, 0.1667, 0.1123], ["Si", 0.6667, 0.5, 0.1123], ["Si", 0.8333, 0.8333, 0.1123], ["Si", 0.6667, 1.0, 0.1123], ["Si", 0.8333, 0.3333, 0.1123], ["Si", 0.0, 0.6667, 0.1123], ["Si", 0.0, 0.1667, 0.1123], ["C", 0.1667, 0.6667, 0.1263], ["C", 0.3333, 0.0, 0.1263], ["C", 0.1667, 0.1667, 0.1263], ["C", 0.3333, 0.5, 0.1263], ["C", 0.5, 0.8333, 0.1263], ["C", 0.5, 0.3333, 0.1263], ["C", 0.6667, 0.6667, 0.1263], ["C", 0.8333, 0.0, 0.1263], ["C", 0.6667, 0.1667, 0.1263], ["C", 0.8333, 0.5, 0.1263], ["C", 0.0, 0.8333, 0.1263], ["C", 0.0, 0.3333, 0.1263], ["Si", 0.1667, 0.6667, 0.1684], ["Si", 0.3333, 0.0, 0.1684], ["Si", 0.1667, 0.1667, 0.1684], ["Si", 0.3333, 0.5, 0.1684], ["Si", 0.5, 0.8333, 0.1684], ["Si", 0.5, 0.3333, 0.1684], ["Si", 0.6667, 0.6667, 0.1684], ["Si", 0.8333, 0.0, 0.1684], ["Si", 0.6667, 0.1667, 0.1684], ["Si", 0.8333, 0.5, 0.1684], ["Si", 0.0, 0.8333, 0.1684], ["Si", 0.0, 0.3333, 0.1684], ["C", 1.0, 0.5, 0.1823], ["C", 0.1667, 0.8333, 0.1823], ["C", 0.0, 0.0, 0.1823], ["C", 0.1667, 0.3333, 0.1823], ["C", 0.3333, 0.6667, 0.1823], ["C", 0.3333, 0.1667, 0.1823], ["C", 0.5, 0.5, 0.1823], ["C", 0.6667, 0.8333, 0.1823], ["C", 0.5, 1.0, 0.1823], ["C", 0.6667, 0.3333, 0.1823], ["C", 0.8333, 0.6667, 0.1823], ["C", 0.8333, 0.1667, 0.1823], ["Si", 1.0, 0.5, 0.2245], ["Si", 0.1667, 0.8333, 0.2245], ["Si", 0.0, 0.0, 0.2245], ["Si", 0.1667, 0.3333, 0.2245], ["Si", 0.3333, 0.6667, 0.2245], ["Si", 0.3333, 0.1667, 0.2245], ["Si", 0.5, 0.5, 0.2245], ["Si", 0.6667, 0.8333, 0.2245], ["Si", 0.5, 1.0, 0.2245], ["Si", 0.6667, 0.3333, 0.2245], ["Si", 0.8333, 0.6667, 0.2245], ["Si", 0.8333, 0.1667, 0.2245], ["C", 0.1667, 0.6667, 0.2386], ["C", 0.3333, 0.0, 0.2386], ["C", 0.1667, 0.1667, 0.2386], ["C", 0.3333, 0.5, 0.2386], ["C", 0.5, 0.8333, 0.2386], ["C", 0.5, 0.3333, 0.2386], ["C", 0.6667, 0.6667, 0.2386], ["C", 0.8333, 0.0, 0.2386], ["C", 0.6667, 0.1667, 0.2386], ["C", 0.8333, 0.5, 0.2386], ["C", 0.0, 0.8333, 0.2386], ["C", 0.0, 0.3333, 0.2386], ["H", 0.1667, 0.6667, 0.2625], ["H", 0.3333, 0.0, 0.2625], ["H", 0.1667, 0.1667, 0.2625], ["H", 0.3333, 0.5, 0.2625], ["H", 0.5, 0.8333, 0.2625], ["H", 0.5, 0.3333, 0.2625], ["H", 0.6667, 0.6667, 0.2625], ["H", 0.8333, 0.0, 0.2625], ["H", 0.6667, 0.1667, 0.2625], ["H", 0.8333, 0.5, 0.2625], ["H", 0.0, 0.8333, 0.2625], ["H", 0.0, 0.3333, 0.2625], ["O", 0.3386, 0.6709, 0.6462], ["Y", 0.9185, 0.4997, 0.8733], ["O", 0.8319, 0.1684, 0.6471], ["Y", 0.6495, 0.6707, 0.6715], ["O", 0.5235, 0.7207, 0.77], ["Al", 0.13, 0.8056, 0.6867], ["O", 0.8495, 0.0062, 0.9101], ["O", 0.003, 0.3345, 0.7327], ["O", 0.9866, 0.4751, 0.963], ["O", 0.9224, 0.638, 0.7609], ["O", 0.0483, 0.0444, 0.8487], ["O", 0.0501, 0.1284, 0.7529], ["Y", 0.6212, 0.4826, 0.8289], ["O", 0.1691, 0.9664, 0.9111], ["O", 0.1469, 0.8158, 0.6486], ["O", 0.3727, 0.0562, 0.8682], ["Y", 0.6751, 0.8711, 0.8789], ["Y", 0.0156, 0.3037, 0.6808], ["O", 0.9631, 0.3506, 0.9031], ["O", 0.857, 0.0433, 0.6931], ["O", 0.1676, 0.8437, 0.9634], ["Y", 0.6771, 0.3275, 0.7463], ["O", 0.2766, 0.0875, 0.7839], ["O", 0.7825, 0.9815, 0.7922], ["O", 0.733, 0.1896, 0.7696], ["Y", 0.1508, 0.9195, 0.8646], ["O", 0.0923, 0.8433, 0.8087], ["O", 0.0958, 0.2884, 0.799], ["Al", 0.5303, 0.2246, 0.8729], ["O", 0.3012, 0.1379, 0.9629], ["O", 0.7758, 0.0701, 0.8534], ["O", 0.0115, 0.8802, 0.7052], ["O", 0.6779, 0.3524, 0.647], ["Y", 0.2522, 0.128, 0.7279], ["Y", 0.4558, 0.5293, 0.7305], ["Al", 0.8403, 0.4944, 0.6708], ["O", 0.5082, 0.0115, 0.9615], ["O", 0.5203, 0.5168, 0.9638], ["O", 0.8219, 0.6389, 0.6494], ["Y", 0.3153, 0.6536, 0.8656], ["O", 0.592, 0.1778, 0.9053], ["Al", 0.3289, 0.6395, 0.683], ["Y", 0.1542, 0.4763, 0.935], ["O", 0.6656, 0.8301, 0.9622], ["O", 0.6381, 0.6416, 0.9169], ["O", 0.9811, 0.4785, 0.65], ["O", 0.4747, 0.4877, 0.6482], ["Y", 0.019, 0.0408, 0.7997], ["O", 0.6529, 0.2833, 0.8427], ["Al", 0.1464, 0.9848, 0.9482], ["Y", 0.9857, 0.1804, 0.8747], ["Y", 0.8262, 0.0785, 0.7421], ["O", 0.8252, 0.8408, 0.7497], ["O", 0.8322, 0.1424, 0.9634], ["Y", 0.6614, 0.1042, 0.8146], ["O", 0.3142, 0.3314, 0.7568], ["O", 0.5743, 0.3803, 0.7835], ["O", 0.8712, 0.5657, 0.8302], ["Al", 0.136, 0.3255, 0.7592], ["O", 0.7574, 0.3609, 0.6999], ["O", 0.2979, 0.6, 0.8172], ["O", 0.1716, 0.3305, 0.6453], ["O", 0.6694, 0.3725, 0.9634], ["Al", 0.7083, 0.7996, 0.7802], ["O", 0.3712, 0.3659, 0.8191], ["O", 0.4275, 0.3303, 0.7007], ["O", 0.2877, 0.9722, 0.6994], ["O", 0.2665, 0.4602, 0.6944], ["O", 0.9865, 0.9797, 0.646], ["Al", 0.5031, 0.6504, 0.9427], ["O", 0.4743, 0.1445, 0.7353], ["Al", 0.3855, 0.2804, 0.7871], ["O", 0.6914, 0.6054, 0.7151], ["O", 0.5346, 0.0197, 0.6487], ["Al", 0.7096, 0.5425, 0.9406], ["Al", 0.2327, 0.4092, 0.8233], ["O", 0.2701, 0.7883, 0.7663], ["Y", 0.7749, 0.288, 0.9343], ["O", 0.3541, 0.6597, 0.962], ["Al", 0.5049, 0.529, 0.8898], ["Al", 0.6951, 0.0172, 0.6688], ["Y", 0.076, 0.5762, 0.7378], ["Al", 0.8721, 0.7246, 0.7284], ["O", 0.7658, 0.7095, 0.8047], ["O", 0.4327, 0.9418, 0.8105], ["O", 0.1683, 0.4031, 0.8596], ["Y", 0.4013, 0.9775, 0.9186], ["O", 0.5148, 0.3833, 0.8763], ["O", 0.1637, 0.3308, 0.9635], ["O", 0.965, 0.6343, 0.7005], ["O", 0.2419, 0.5286, 0.7581], ["O", 0.1455, 0.1805, 0.6911], ["Y", 0.425, 0.9158, 0.7249], ["Al", 0.9977, 0.0102, 0.683], ["Al", 0.9202, 0.6858, 0.8], ["O", 0.3444, 0.1929, 0.6484], ["O", 0.1347, 0.6901, 0.8755], ["Al", 0.3483, 0.6802, 0.7821], ["O", 0.4737, 0.8413, 0.8944], ["O", 0.7938, 0.4939, 0.9114], ["Y", 0.5235, 0.1924, 0.6804], ["O", 0.2339, 0.7116, 0.7026], ["O", 0.4989, 0.7185, 0.701], ["O", 0.627, 0.0448, 0.7031], ["O", 0.5448, 0.6465, 0.859], ["Al", 0.3104, 0.3267, 0.6703], ["O", 0.9911, 0.9912, 0.9639], ["Al", 0.2758, 0.9217, 0.7935], ["O", 0.673, 0.8602, 0.6476], ["O", 0.37, 0.5483, 0.9104], ["O", 0.834, 0.6747, 0.9643], ["Al", 0.8321, 0.9871, 0.9483]]}, "definitions": "The barrier for holes is the channel's valence edge less the insulator's, and that for electrons is the insulator's conduction edge less the channel's. By our own rule, the glass's valence edge passes over one filled level for every 20 anions, which in oxides usually puts it 0.2 to 0.7 eV under the highest, and with nitrogen can put it further. Its conduction edge passes over up to as many empty levels that are spread over fewer than ten atoms.", "run_times": ["r²SCAN and HSE06 on the channel's crystal (8 atoms): 8 s on 16 vCPUs (Intel Xeon).", "melt, quench and vibrations of the glass with PET-MAD, 6 runs (110 atoms): 1,494 to 2,301 s each on 4 vCPUs (AMD EPYC).", "r²SCAN relaxation of the glass in the DFT code, 6 runs (110 atoms): 90 to 662 s each on 16 vCPUs (AMD EPYC, Intel Xeon).", "levels of the glass in the DFT code, once with HSE06 and twice with dielectric-dependent PBE0, 6 runs (110 atoms): 173 to 328 s each on 16 vCPUs (AMD EPYC, Intel Xeon).", "melt and quench of the insulator on the channel with PET-MAD, 10 runs (280 atoms): 1,130 to 1,272 s each on 16 vCPUs (AMD EPYC).", "r²SCAN relaxation of the stack in the DFT code, 10 runs (376 atoms): 143 to 517 s each on 16 vCPUs (AMD EPYC, Intel Xeon)."]}